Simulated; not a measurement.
{"formula": "Cd2V2O7", "space_group": "C2/m", "property": "elastic stiffness", "method": {"name": "r²SCAN, from the stresses under strains of about 1% with the atoms relaxed, at 0 K", "program": "dft", "known_error": "In our tests of r²SCAN on semiconductors and insulators without moments, the bulk modulus was typically 6% from the measured one (167 crystals), and the shear modulus 4%, mostly too high (57)."}, "notes": ["The constants are the independent ones, in Voigt's notation, with x along a and y in the plane of a and b.", "The first three moduli are a polycrystal's, as Hill's means of Reuss's and Voigt's bounds, and they give the sound speeds and the Debye temperature. The hydrostatic bulk modulus is a single crystal's, in the limit of zero pressure. The minimum conductivity is Cahill's estimate of what vibrations alone would carry in the same solid fully disordered, at high temperature, and isn't the crystal's.", "An elastically stable crystal can still have unstable vibrations.", "The remaining notes are on the crystal's structure and ground state.", "In our tests on thirteen oxides of pentavalent V, the gap in r²SCAN was from 13% narrower than the measured one to 30% wider, and more often wider."], "structure": {"cell": {"a": 7.049, "b": 9.028, "c": 4.991, "beta": 103.09}, "sites": [["Cd", "4g", 0, 0.3059, 0], ["V", "4i", 0.2267, 0, 0.4083], ["O", "2c", 0, 0, 0.5], ["O", "4i", 0.3949, 0, 0.7113], ["O", "8j", 0.2376, 0.1552, 0.2203]], "relaxed_in": "r²SCAN", "starting_structure": "a calculated one from the Materials Project"}, "values": {"bulk_modulus_GPa": 95.3, "shear_modulus_GPa": 30.0, "young_modulus_GPa": 81.4, "poisson_ratio": 0.36, "elastically_stable": true, "elastic_constants_GPa": {"C11": 141, "C12": 73.0, "C13": 84.8, "C22": 115, "C23": 88.0, "C33": 140, "C44": 45.7, "C55": 38.5, "C66": 25.9, "C15": 4.7, "C25": 20.0, "C35": 8.8, "C46": 3.6}, "density_g_per_cm3": 4.71, "hydrostatic_bulk_modulus_GPa": 92.0, "bulk_modulus_bounds_GPa": [92.0, 98.6], "shear_modulus_bounds_GPa": [27.9, 32.0], "universal_anisotropy_index": 0.81, "bulk_over_shear_modulus": 3.18, "young_moduli_along_x_y_z_GPa": [81.9, 50.0, 63.4], "linear_compressibilities_along_x_y_z_per_TPa": [3.03, 6.15, 1.69], "longitudinal_sound_speed_km_per_s": 5.36, "transverse_sound_speed_km_per_s": 2.52, "mean_sound_speed_km_per_s": 2.84, "debye_temperature_K": 350, "minimum_lattice_thermal_conductivity_W_per_m_K": 0.99}, "ground_state": {"method": "r²SCAN", "program": "dft", "energy_above_hull_meV_per_atom": 0, "magnetic_order": "none"}, "run_times": {"this_property": ["r²SCAN relaxation in a fixed cell for the elastic constants, 9 runs (11 atoms, 128 k-points): from 10 s (2 steps) to 51 s (5 steps) on 4 vCPUs, summing to 4.1 min."]}}